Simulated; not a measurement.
{"formula": "Li2EuSiS4", "space_group": "I-42m", "property": "electric field gradients and quadrupole couplings", "method": {"name": "r²SCAN", "program": "dft", "known_error": "In our tests on 74 crystals, none a known magnet or with a U, 83 quadrupole couplings lay typically 10% from the measured ones, but small ones can be far off, and in four salts with nearly degenerate d orbitals Fe's Mössbauer splittings were mostly 1.6 to 3 times too large."}, "notes": ["The gradients are for atoms at rest. Vzz is the tensor's principal value of largest size. A coupling is the size of eQVzz/h, for the isotope's tabulated quadrupole moment Q (Stone, IAEA, INDC(NDS)-0833, 2021).", "Spin–orbit coupling is left out, which can move the gradients at and beside Eu. In our tests it moved some heavy elements' by next to nothing, and Bi's in Bi₂Se₃ by over half.", "We haven't compared a gradient at Eu with measurement, so the known error doesn't cover it.", "The gradients are those of the magnetic state, whose order, uneven filling of the orbitals or slight distortion can give a site a gradient or an asymmetry that the structure's symmetry forbids. Where it makes a site's atoms differ, the largest is given. An NQR line leaves out the hyperfine field of that order, which would split it.", "The remaining notes are on the crystal's structure and ground state.", "r²SCAN can make the volume of a compound of divalent Eu 5% too small.", "r²SCAN puts europium's filled 4f states too high, so the real gap may be much wider than r²SCAN's.", "r²SCAN can choose the wrong magnetic order, or give one to a crystal that really has none."], "caution": "The crystal's structure or ground state is in some doubt; see the notes after the results.", "structure": {"cell": {"a": 6.477, "c": 7.636}, "sites": [["Li", "4d", 0, 0.5, 0.25], ["Eu", "2a", 0, 0, 0], ["Si", "2b", 0, 0, 0.5], ["S", "8i", 0.1914, 0.1914, 0.3416]], "relaxed_in": "r²SCAN", "starting_structure": "a calculated one, made by putting other elements into a structure from the Materials Project or the Crystallography Open Database and relaxing it with the learned potential PET-OMat"}, "values": {"sites": {"Li": {"Vzz_1e21_V_per_m2": 0.189, "asymmetry": 0.0, "Vzz_axis": "along c", "isotope": "7Li", "quadrupole_coupling_size_MHz": 0.183, "highest_NQR_line_MHz": 0.092}, "Eu": {"Vzz_1e21_V_per_m2": -2.78, "asymmetry": 0.0, "isotope": "151Eu", "quadrupole_coupling_size_MHz": 60.6, "highest_NQR_line_MHz": 18.2}, "Si": {"Vzz_1e21_V_per_m2": 0.36, "asymmetry": 0.0}, "S": {"Vzz_1e21_V_per_m2": 10.3, "asymmetry": 0.2, "isotope": "33S", "quadrupole_coupling_size_MHz": 17.2, "highest_NQR_line_MHz": 8.67}}}, "ground_state": {"method": "r²SCAN", "program": "dft", "energy_above_hull_meV_per_atom": 0, "magnetic_order": "ferromagnetic", "kind_of_order_is_decided_in_this_method": false}, "notes_on_the_results": {"notes": ["The remaining notes are on the crystal's structure and ground state.", "The magnetic order is undecided, since the lowest states are too close to rank with confidence.", "The gap depends on the order: in r²SCAN and on the same k-points, another state, with opposed spins and no net moment, has a gap that is 0.10 eV wider."]}, "run_times": {"this_property": ["r²SCAN single point with electric field gradients (8 atoms, 256 k-points, spin-polarised): 36 s on 4 vCPUs (Intel Xeon)."]}}